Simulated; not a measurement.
{"material": "amorphous SiO₂/largely crystalline HfO₂ with an oxide layer of 75% Th and 25% Ge", "family": "dipole layers between amorphous silica and largely crystalline hafnia", "design": {"dopant": "Ge", "codopant": "Th", "share": 75}, "added_cations_1e14_per_cm2": {"Ge": 1.81, "Th": 5.44}, "method": "Learned potentials made this structure. NEP89 quenched the two films, and PET-MAD relaxed them, and then, with every mass set to 25 u, melted the middle of the stack at 5000 K, held it at 3200 K for 4.5 ps, cooled it to 1400 K in 9 ps and then to 100 K, and relaxed it. r²SCAN at 500 eV (PAW, Γ point, dipole correction) then relaxed it for up to 12 steps, towards 0.12 eV/Å. Atoms tagged 0 stayed where the potentials put them, and those tagged 2 moved as one body. The undoped stacks' and crystalline oxides' values were calculated beforehand in the DFT code, with the same PAW files. A threshold shift is the vacuum step of a blank, which is the same stack with a layer of HfO₂, less this stack's.", "check_against_measurements": "This method missed its check: for six elements, differences between mean shifts were 0.32 V off, where 0.25 was allowed and predicting no change gives 0.44. That supports a large change's direction, and not its size. The other quantities are unchecked. No measured shift was compared for Ge. No measured shift was compared for Th.", "limits": "There is no silicon channel, gate metal or fixed charge, and the layer was put at the interface by hand. The potentials have no explicit long-range electrostatics. PET-MAD's energies favour large dipoles more than r²SCAN's do, so it probably exaggerates differences between layers. The slab's free faces can set its gap. The melt's height is fixed by an assumed volume for each oxide, which the added thickness mostly repeats.", "note": "This is one small glass. Its step scatters from glass to glass by 0.6 to 1.2 V, depending on the layer, so only the mean of many is a prediction. A state's shares are as the DFT code divides it among the atoms, and another division would give other shares.", "zero_of_the_shifts": "The blank only adds HfO₂ to HfO₂, which should shift nothing, yet its vacuum step lies 0.26 ± 0.05 V from that of the stack with no layer, for an unknown cause. So the zero of these shifts is unsure by about that much, and those from the blank were mostly more negative than the measured ones.", "threshold_shift_of_all_cells_V": {"mean": -0.305, "standard_error": 0.062, "cells": 126, "mean_from_the_stack_with_no_layer": -0.036}, "r2SCAN": {"vacuum_step_hafnia_less_silica_eV": -1.694, "slab_gap_eV": 3.957, "highest_filled_state_shares": {"O": 0.94, "Si": 0.03, "Hf": 0.0, "Th": 0.03, "Ge": 0.0}, "lowest_empty_state_shares": {"O": 0.46, "Si": 0.0, "Hf": 0.47, "Th": 0.05, "Ge": 0.02}, "threshold_shift_V": -0.212, "largest_force_left_eV_per_angstrom": 0.31, "dopants": {"Ge": {"effective_coordination_number": 3.98, "oxygen_bond_angstrom": 1.75, "share_of_its_oxygens_on_Si": 0.25, "share_of_its_oxygens_on_Hf": 0.12}, "Th": {"effective_coordination_number": 5.93, "oxygen_bond_angstrom": 2.347, "share_of_its_oxygens_on_Si": 0.33, "share_of_its_oxygens_on_Hf": 0.48}}, "Si_O_Si_bridges": 42, "oxygens_on_one_Si": 12, "O_O_bonds": 0}, "structure_from_the_learned_potentials": {"cell_angstrom": [10.5, 10.5, 30.0], "elements": "O O O O O Si O Si O O O O Si O Si O Si O Si O O O O Si O Si Si Si O Si O O O Si O Si Si O Si Si O O Si O O Si O Si O O O O O O O Si Si O O O O Si O O O O O O Si O O Si O Hf O O O O Hf Hf O O Hf O O Hf O O Hf O Hf O O O O O Hf O Hf O O O O O O O Hf O O O Hf Hf Hf O O Hf O Hf Hf O O O Hf Hf Hf O O O O O O Hf Hf Hf O O Hf O O O O O O Hf Th Th O O O Th O Th Ge Th O Th O Ge O O O O O O O O O O", "tags": "000101110101011001100000000101101110000000101101110011000101111110111101122221211211221121212222121122221221211221121212221111222112111211111212111111111111111111111111", "positions_angstrom": [[1.98, 3.914, 8.185], [7.871, 2.614, 8.302], [5.545, 5.747, 6.807], [5.074, 8.228, 10.672], [4.013, 0.08, 6.226], [0.785, 1.253, 12.22], [4.087, 5.892, 10.102], [1.663, 5.826, 11.578], [9.98, 6.447, 5.425], [7.017, 4.388, 12.784], [4.756, 4.007, 8.574], [6.628, 1.808, 10.812], [0.583, 4.335, 8.914], [7.126, 9.73, 9.871], [3.355, 0.074, 12.33], [0.914, 9.46, 9.164], [7.845, 2.907, 6.688], [2.506, 4.739, 12.485], [1.967, 0.044, 9.793], [8.814, 4.104, 6.166], [8.344, 1.584, 5.852], [6.611, 7.559, 8.484], [1.002, 4.284, 5.771], [5.262, 9.753, 6.843], [1.362, 9.98, 6.65], [8.335, 0.04, 6.374], [10.143, 5.045, 6.265], [9.429, 6.495, 13.296], [5.351, 8.254, 6.219], [4.948, 9.643, 14.941], [10.281, 0.162, 12.824], [2.798, 0.661, 8.478], [8.467, 6.277, 11.984], [7.555, 0.436, 10.842], [4.365, 1.01, 11.509], [9.176, 7.733, 6.063], [5.084, 4.227, 7.005], [10.095, 8.07, 7.36], [2.203, 3.553, 6.597], [0.196, 9.522, 7.715], [6.27, 3.27, 6.437], [4.989, 9.603, 8.43], [5.371, 2.197, 11.732], [9.394, 0.018, 7.63], [8.905, 1.145, 10.297], [5.077, 4.647, 10.005], [2.123, 1.965, 6.292], [4.15, 7.036, 11.259], [8.507, 2.274, 14.498], [6.561, 5.257, 10.307], [6.756, 10.362, 6.714], [8.835, 9.25, 5.446], [4.493, 0.168, 16.189], [4.124, 9.813, 13.52], [10.26, 2.956, 9.087], [2.582, 0.539, 6.879], [6.294, 7.138, 6.936], [2.752, 9.774, 11.021], [7.734, 7.048, 6.255], [4.804, 6.493, 12.638], [8.596, 3.818, 10.73], [7.695, 4.957, 11.421], [6.521, 9.904, 14.825], [2.525, 7.194, 11.443], [1.174, 1.194, 10.624], [10.331, 5.324, 7.868], [4.767, 3.594, 11.204], [0.971, 5.164, 10.271], [8.808, 2.62, 9.634], [5.644, 2.303, 13.354], [3.7, 4.014, 6.188], [5.947, 8.74, 9.407], [7.54, 10.388, 12.322], [1.684, 7.193, 23.047], [5.181, 0.51, 24.575], [10.433, 0.823, 22.749], [5.18, 3.317, 24.513], [3.862, 1.116, 18.586], [8.684, 1.943, 23.042], [3.544, 0.893, 20.516], [1.589, 8.609, 16.132], [1.681, 0.51, 24.57], [8.093, 6.094, 19.25], [7.065, 7.709, 18.855], [5.185, 8.57, 24.521], [5.184, 7.194, 23.052], [4.563, 5.673, 16.755], [5.229, 2.075, 20.911], [3.434, 9.859, 24.147], [1.6, 7.31, 20.766], [10.435, 9.861, 24.145], [10.049, 1.584, 18.608], [3.433, 0.824, 22.755], [8.684, 5.758, 24.572], [5.179, 5.756, 24.575], [6.937, 8.602, 22.57], [4.657, 4.796, 18.485], [10.433, 6.076, 22.753], [10.26, 8.439, 20.368], [4.846, 9.815, 20.524], [1.682, 5.757, 24.568], [3.433, 6.077, 22.752], [1.68, 3.317, 24.508], [6.933, 6.078, 22.76], [8.72, 9.777, 20.211], [3.427, 3.347, 22.558], [10.431, 4.606, 24.137], [0.441, 4.34, 19.845], [10.433, 8.597, 22.567], [2.908, 3.529, 15.283], [10.404, 2.577, 20.31], [3.429, 4.607, 24.139], [5.182, 1.943, 23.046], [8.52, 2.136, 20.938], [5.754, 3.005, 18.4], [6.934, 9.86, 24.151], [6.711, 10.425, 18.8], [1.682, 1.942, 23.039], [8.776, 0.085, 18.261], [1.686, 8.568, 24.516], [8.682, 3.319, 24.511], [10.428, 3.348, 22.554], [3.135, 7.231, 16.418], [6.726, 8.915, 20.404], [1.519, 5.783, 19.233], [2.268, 9.832, 20.095], [6.931, 3.351, 22.56], [6.933, 0.828, 22.761], [8.685, 8.569, 24.524], [2.746, 3.943, 18.225], [6.271, 5.084, 19.841], [6.931, 4.608, 24.144], [6.845, 3.192, 20.351], [3.562, 8.128, 20.298], [8.624, 7.277, 20.945], [8.688, 0.511, 24.572], [5.675, 1.09, 17.602], [1.711, 1.864, 20.884], [10.122, 6.842, 19.051], [0.06, 9.276, 18.48], [8.998, 9.559, 16.516], [3.442, 8.601, 22.565], [3.439, 8.286, 18.242], [8.684, 7.196, 23.053], [10.093, 7.576, 16.658], [8.559, 3.621, 16.786], [2.211, 0.992, 13.009], [6.526, 3.966, 15.418], [2.629, 6.103, 14.809], [0.916, 4.184, 14.07], [9.334, 7.874, 14.127], [8.619, 10.216, 14.191], [2.025, 3.217, 16.795], [4.423, 5.062, 14.222], [1.469, 6.275, 17.323], [2.152, 10.185, 17.701], [0.301, 2.739, 12.619], [7.095, 3.118, 13.993], [3.511, 6.002, 19.605], [8.498, 5.888, 17.244], [8.37, 3.928, 19.06], [0.375, 3.814, 16.398], [5.331, 7.441, 20.967], [7.672, 1.526, 17.107], [0.435, 6.179, 12.647], [9.408, 5.308, 14.436], [1.714, 1.543, 16.743], [4.576, 8.142, 15.413]]}, "structure_after_r2SCAN": {"cell_angstrom": [10.5, 10.5, 30.0], "elements": "O O O O O Si O Si O O O O Si O Si O Si O Si O O O O Si O Si Si Si O Si O O O Si O Si Si O Si Si O O Si O O Si O Si O O O O O O O Si Si O O O O Si O O O O O O Si O O Si O Hf O O O O Hf Hf O O Hf O O Hf O O Hf O Hf O O O O O Hf O Hf O O O O O O O Hf O O O Hf Hf Hf O O Hf O Hf Hf O O O Hf Hf Hf O O O O O O Hf Hf Hf O O Hf O O O O O O Hf Th Th O O O Th O Th Ge Th O Th O Ge O O O O O O O O O O", "tags": "000101110101011001100000000101101110000000101101110011000101111110111101122221211211221121212222121122221221211221121212221111222112111211111212111111111111111111111111", "positions_angstrom": [[1.98, 3.914, 8.185], [7.871, 2.614, 8.302], [5.545, 5.747, 6.807], [5.076, 8.167, 10.674], [4.013, 0.08, 6.226], [0.521, 0.858, 12.234], [3.98, 5.933, 10.033], [1.588, 5.837, 11.557], [9.98, 6.447, 5.425], [7.028, 4.319, 12.765], [4.756, 4.007, 8.574], [6.11, 1.681, 10.618], [0.583, 4.335, 8.914], [7.093, 9.693, 9.967], [3.149, -0.135, 12.302], [0.914, 9.46, 9.164], [7.845, 2.907, 6.688], [2.341, 4.669, 12.415], [1.971, 0.024, 9.765], [8.814, 4.104, 6.166], [8.344, 1.584, 5.852], [6.611, 7.559, 8.484], [1.002, 4.284, 5.771], [5.262, 9.753, 6.843], [1.362, 9.98, 6.65], [8.335, 0.04, 6.374], [10.143, 5.045, 6.265], [9.331, 6.53, 13.175], [5.351, 8.254, 6.219], [4.819, 9.105, 14.66], [9.814, -0.138, 12.571], [2.798, 0.661, 8.478], [8.321, 6.308, 11.923], [7.263, 0.525, 10.864], [3.737, 1.29, 11.792], [9.176, 7.733, 6.063], [5.084, 4.227, 7.005], [10.095, 8.07, 7.36], [2.203, 3.553, 6.597], [0.196, 9.522, 7.715], [6.27, 3.27, 6.437], [4.989, 9.603, 8.43], [5.017, 2.2, 11.688], [9.394, 0.018, 7.63], [8.636, 1.269, 10.418], [4.964, 4.678, 9.996], [2.123, 1.965, 6.292], [4.088, 7.023, 11.245], [8.23, 2.114, 14.511], [6.451, 5.257, 10.304], [6.756, 10.362, 6.714], [8.835, 9.25, 5.446], [4.57, -0.214, 15.796], [4.11, 9.489, 13.238], [10.26, 2.956, 9.087], [2.582, 0.539, 6.879], [6.294, 7.138, 6.936], [2.89, 9.7, 10.824], [7.734, 7.048, 6.255], [4.705, 6.38, 12.598], [8.56, 3.887, 10.682], [7.593, 4.956, 11.389], [6.393, 8.93, 14.452], [2.467, 7.196, 11.48], [1.074, 1.022, 10.686], [10.331, 5.324, 7.868], [4.589, 3.675, 11.205], [0.922, 5.194, 10.238], [8.788, 2.662, 9.629], [5.41, 2.341, 13.283], [3.7, 4.014, 6.188], [5.93, 8.72, 9.418], [7.086, 10.696, 12.407], [1.06, 6.643, 22.87], [4.557, -0.04, 24.398], [9.809, 0.273, 22.572], [4.556, 2.767, 24.336], [3.273, 0.54, 18.377], [8.06, 1.393, 22.865], [2.96, 0.421, 20.334], [1.027, 8.282, 16.053], [1.057, -0.04, 24.393], [7.526, 5.604, 19.088], [6.517, 7.234, 18.676], [4.561, 8.02, 24.344], [4.56, 6.644, 22.875], [4.086, 5.402, 16.659], [4.624, 1.576, 20.739], [2.81, 9.309, 23.97], [1.006, 6.786, 20.614], [9.811, 9.311, 23.968], [9.585, 1.029, 18.44], [2.809, 0.274, 22.578], [8.06, 5.208, 24.395], [4.554, 5.206, 24.398], [6.313, 8.052, 22.393], [4.133, 4.397, 18.308], [9.809, 5.526, 22.576], [9.649, 7.884, 20.24], [4.238, 9.34, 20.403], [1.058, 5.207, 24.391], [2.809, 5.527, 22.575], [1.056, 2.767, 24.331], [6.308, 5.528, 22.583], [8.102, 9.228, 20.126], [2.802, 2.797, 22.381], [9.806, 4.056, 23.96], [0.033, 3.755, 19.549], [9.809, 8.047, 22.39], [2.588, 3.248, 15.113], [9.789, 2.112, 20.152], [2.805, 4.057, 23.962], [4.558, 1.393, 22.869], [7.898, 1.57, 20.755], [5.221, 2.559, 18.244], [6.31, 9.31, 23.974], [6.13, 9.941, 18.683], [1.058, 1.392, 22.862], [8.185, -0.43, 18.168], [1.062, 8.018, 24.339], [8.058, 2.769, 24.334], [9.804, 2.798, 22.377], [2.611, 6.986, 16.312], [6.111, 8.412, 20.238], [0.955, 5.325, 19.011], [1.634, 9.364, 20.008], [6.307, 2.801, 22.383], [6.309, 0.278, 22.584], [8.061, 8.019, 24.347], [2.317, 3.473, 17.999], [5.731, 4.606, 19.688], [6.307, 4.058, 23.967], [6.252, 2.698, 20.193], [2.947, 7.676, 20.139], [8.024, 6.702, 20.793], [8.064, -0.039, 24.395], [5.146, 0.637, 17.477], [1.082, 1.352, 20.707], [9.568, 6.298, 18.91], [-0.582, 8.744, 18.411], [8.529, 9.169, 16.402], [2.818, 8.051, 22.388], [2.844, 8.015, 18.098], [8.06, 6.646, 22.876], [9.511, 7.08, 16.413], [8.208, 3.101, 16.759], [1.786, 0.224, 13.084], [6.289, 3.809, 15.379], [2.208, 5.829, 14.711], [0.694, 4.07, 13.953], [9.2, 7.89, 14.006], [8.26, 10.064, 14.119], [1.654, 2.752, 16.541], [4.168, 4.988, 14.19], [0.946, 5.909, 17.123], [1.316, 9.83, 17.682], [0.203, 2.357, 12.759], [6.878, 3.03, 13.929], [2.939, 5.613, 19.365], [8.018, 5.341, 17.121], [7.919, 3.441, 19.061], [0.002, 3.379, 16.196], [4.715, 6.94, 20.785], [7.183, 1.056, 17.016], [0.303, 6.185, 12.538], [9.303, 5.436, 14.414], [1.363, 1.073, 16.39], [4.111, 7.739, 15.207]]}, "run_times": ["melt and quench of 2 cells with the learned potential PET-MAD, 64 runs (168 atoms): 3,576 to 6,918 s each on 4 vCPUs (AMD EPYC, Intel Xeon).", "r²SCAN relaxation, 127 runs (168 atoms): 183 to 1,219 s each on 16 vCPUs (AMD EPYC, Intel Xeon).", "HSE06 single point, 4 runs (168 atoms): 518 to 1,259 s each on 16 vCPUs (AMD EPYC, Intel Xeon)."]}